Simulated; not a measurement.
{"title": "A matched pair for the selective deposition of Al₂O₃: AlEt₃, with SiMe₃(NMe₂) as the inhibitor, on Mo(110) and on SiO₂", "precursor": "AlEt₃ [triethylaluminium]", "inhibitor": "SiMe₃(NMe₂) [(dimethylamino)trimethylsilane]", "co-reactant": "H₂O [water]", "series": ["Selective deposition: AlEt₃ [triethylaluminium], after SiMe₃(NMe₂) [(dimethylamino)trimethylsilane], on two surfaces. The first is each member in turn, and the second is amorphous SiO₂ with 4.1 OH per nm²", "Selective deposition: each precursor, after SiMe₃(NMe₂) [(dimethylamino)trimethylsilane], on two surfaces. The first is bare Mo(110), and the second is amorphous SiO₂ with 4.1 OH per nm²"], "method": "Plane-wave PAW DFT, on periodic slabs. Learned potentials quenched any glass and proposed the poses and paths, and r²SCAN+rVV10 refined the lowest, so it gives the structures, bond lengths and charges. The other functionals' energies are single points on those structures, with hybrids only where the slab has a gap. A lower pose or path may exist, and only a few sorts of first reaction were searched. On a layer those were up to three sorts at what is left of the surface, and one attack on the inhibitor.", "known_errors": "Such calculations failed our test of whether they predict a measured selectivity. A kinetic rule, which we fixed beforehand, turned their energies into a call of growth on one surface, on the other, or with no selectivity. It was right for 22 of 50 published cases (44%), where always saying “no selectivity” is right for 25. Of the 25 selective cases it got 6 and had 3 backwards, and it called 9 of the other 25 selective. Where all the functionals agreed it was right for 19 of 38. On 24 further cases it got 11, as does that same guess. This tests the slabs, the energies and that rule together, and says nothing of any one energy's accuracy. The simpler comparisons of rates that are given here weren't tested themselves, and neither they nor the methods' agreement should be read as a forecast of whether or where a film grows. Each surface is one small, ideal patch, which is taken to stay as it is. A rate is that of the most reactive site that was found, however scarce, so a face with few such sites can seem as reactive as one with many. Steps, grain boundaries, dirt, later reactions, the precursor's decomposition in the gas and the growth of nuclei are left out, so a ratio of first steps' rates isn't a film's selectivity. This method's transition states missed our check against measurements: r²SCAN+rVV10 put 18 of 19, mostly of small molecules on silicon and metals, lower against the gas than experiments do, and was off by 0.38 eV on average (76% of their mean size, or 3.7 decades in a rate at 250 °C), and rev-vdW-DF2 by 0.30 eV (59%). A second check judged r²SCAN+rVV10's mean errors by pass marks that we fixed beforehand. Its measurements are mostly of small molecules, and its desorptions mostly of weakly bound ones, near 200 K. The 55 free-energy barriers to desorption from metals were 22% off, mostly too high, which passes, but is no better than guessing one value for all (rev-vdW-DF2 was 30% off, mostly too low, and misses). Without Au and Ag r²SCAN+rVV10's error is 32%, which would miss. The 31 on bare oxides and graphite were 18% off, which passes (rev-vdW-DF2 was 29% off, and misses). The 20 prefactors of desorption were 1.5 decades off, mostly too high, which only just passes, but is no better than guessing one value for all. The 16 free-energy barriers to a first reaction on metals were 26% off, mostly too low, which misses (rev-vdW-DF2 was 26% off, mostly too low, and misses). The 14 free-energy barriers to a layer's decomposition on metals were 51% off, mostly too high, which misses, and is no better than guessing one value for all (rev-vdW-DF2 was 50% off, and misses). The worst was four times too high, in a perfect layer that left its fragments no free site, and 3 more layers gave no value. The 10 chances that a precursor reacts at a collision were 4.2 decades off, too high in 8, which misses, and is no better than guessing one value for all (rev-vdW-DF2 was 4.0 decades off, too high in 8, and misses). About half of those references are our estimates from the dose that saturates a face, whereas the calculation is for its best site. The 12 chances that H₂ or CH₄ reacts at a collision with a metal were 1.6 decades off, too high in 12, which passes (rev-vdW-DF2 was 1.0 decades off, too high in 10, and passes). The 43 full layers' densities were 27% off, which misses. On metals the outcome was right for 42 of 43 molecules that react on heating, and 18 of 27 that leave whole, which misses. Another 5 of its slowest cases hadn't ended. No rate was checked for a precursor of Mo, Ru or Hf, on a native oxide, or for any precursor on a layer. The SiO₂ slab isn't in its lowest form. The values here count from the slab as it was prepared, unless they say otherwise.", "definitions": "Energies are electronic ones, in eV, with no zero-point term. A binding energy, a top and a reaction energy count from the surface and the molecule apart, and are negative where they lie lower. A reaction's top is its highest saddle, or what stands in for one, and its products may lie higher still. Its barrier is that top above the whole molecule's bound state, as it's given. No barrier was searched between that state and the gas or a path's start, so the desorption barrier is taken as the binding's size. A reaction's values are those of the site where its path was followed, and its product may lie lower at another. A table of the fastest reaction's rates takes each method's own fastest at each temperature. But on a layer each reaction's way in from the gas was followed too, and gives the top where it's the harder step. A layer's loss counts from the intact layer, with any co-reactant apart. It's that of one of the better-held molecules, so a weaker one may go sooner, and the last ones later. A method that has no value for it is given r²SCAN+rVV10's in the fates. Those and the uptakes are a freshly dosed layer's, before any co-reactant. A star marks what is bound to the surface, and ·H a molecule or ligand that has taken up a hydrogen.", "rates": {"about": "Rates are by transition-state theory, from each named method's energies on r²SCAN+rVV10's structures, with a value for each temperature. The spread is the range of the methods' logarithms. rev-vdW-DF2 and optB88-vdW are close kin, so their agreement shows little. Gases are ideal, with their translation, rigid rotation, symmetry number and spin. Calculated vibrations are r²SCAN+rVV10's harmonic ones, of the whole molecule and of the surface's light atoms that it engages. A small imaginary one counts as real, and any under 50 cm⁻¹ is raised to that. Estimated vibrations come from a rule of ours, which turns a gas's rigid motions into soft vibrations and is fitted to calculated ones, so their prefactors are only typical ones. On 919 calculated states, most of them outside that fit, it misses the free energy's thermal part by 12% on average (about 13-fold in a rate at 280 °C), and by far more with bulky ligands, so it's shifted to match a like calculated state where there is one. For a bulky precursor that is bonded or reacting on an insulator's layer, that shift instead comes from fits of ours to how tightly its structure is held, made on about 4,000 calculated states. With each face left out in turn, they miss those states' thermal part by 5% on average (about threefold in a rate at 250 °C). They're less sure in the most crowded states, and at a top that is no saddle. On a conductor's layer the same fits are used, and are less sure, since they were made on insulators. They're corrected there by half of their mean miss on the clean face, for that precursor or else for others. Every site is taken to cover 0.2 nm², to match the calculated one, to ignore its neighbours and to trap each molecule that strikes it while it's empty. Desorption follows from that by detailed balance. “At once” marks a constant over kT/h, about 10¹³ s⁻¹, where this theory fails and no spread is given. A reaction's rate is how fast an unreacted site is converted for good, if that were its only reaction. A product can fall back until its by-product leaves, or until a further step uses it up, which is assumed to take a second. Only the time that a site spends unreacted is counted, so a rate can exceed that step's. A reaction with no barrier, whose product lies below the bound molecule, is taken straight from the gas, with no wait as that molecule, so its rate is an upper limit. A layer's group that leaves as a molecule counts as lost only once it's in the gas. An H atom that splits off an arriving molecule on a metal is assumed not to return. The rate includes the wait for a molecule, so it can't exceed the collisions, and methods that all reach that limit may still differ on the barrier. Tunnelling, other conformers and a weakly bound molecule's free gliding are left out, so the spread isn't the whole error. These are single steps on an ideal face, and not rates of growth.", "celsius": [150, 250, 350], "pressures_Pa": {"precursor": 10, "inhibitor": 100, "co-reactant": 100}}, "surfaces": {"Mo(110)": {"is": "bare Mo(110)", "work_function_eV": {"r²SCAN+rVV10": 4.74}}, "SiO₂": {"is": "amorphous SiO₂ with 4.1 OH per nm²", "note": "This is one patch of 1.5 nm² of one glass, whose sites differ from each other and from other patches'. It has strained small rings, and hollows about 5 Å deep.", "slab's_band_edges_from_the_vacuum_eV": {"r²SCAN+rVV10": {"highest_filled": -8.15, "lowest_empty": -1.93}, "HSE06-D3(BJ)": {"highest_filled": -9.09, "lowest_empty": -1.75}}}}, "precursor_on_the_clean_surfaces": {"Mo(110)": {"cell": "1.12 nm², 64 atoms before the gas, 3×3 k-points and 510 eV", "whole_molecule": {"held_by": "3 bonds between its Al and the face's Mo and 3 bonds between its C and the face's Mo", "shortest_distances_Å": {"its Al to the face's Mo": 2.69, "its C to the face's Mo": 2.57}, "its_most_stretched_bond": "C–H, by 4%", "binding_energy_eV": {"r²SCAN+rVV10": -2.61, "rev-vdW-DF2": -2.26, "optB88-vdW": -2.19, "spread": "0.42 eV (16%)"}, "vibrations": "calculated", "desorption": {"log10_prefactor_per_second_at_250_C": 19.9, "log10_rate_constant_per_second": {"r²SCAN+rVV10": [-11.4, -5.4, -1.4], "rev-vdW-DF2": [-7.3, -2.1, 1.4], "optB88-vdW": [-6.5, -1.4, 2.0], "spread": [4.9, 4.0, 3.4]}}}, "fastest_reaction_by_r²SCAN+rVV10_at_250_C": {"equation": "AlEt₃ → C₆H₁₄Al* + H*, by C–H scission", "doubts": ["Some of these results are doubtful; see the notes after them."], "sort": "scission of one of its C–H bonds", "lengths_at_its_top_Å": {"C–H, parting": 1.66}, "bader_charge_of_the_gas's_atoms_at_its_end_e": -1.01, "barrier_eV": {"r²SCAN+rVV10": 0.43, "rev-vdW-DF2": 0.41, "optB88-vdW": 0.46, "spread": "0.05 eV (12%)"}, "top_eV": {"r²SCAN+rVV10": -2.17, "rev-vdW-DF2": -1.85, "optB88-vdW": -1.73, "spread": "0.44 eV (20%)"}, "vibrations": "calculated and estimated", "log10_prefactor_per_second_at_250_C": 13.0, "notes_on_the_results": {"doubts": ["Another proposed path, which might be lower, came to nothing in DFT.", "Its reaction energy is that of a lower form of the product, to which no way was calculated."]}}, "log10_rate_of_the_fastest_reaction_per_site_per_second": {"r²SCAN+rVV10": [4.4, 4.3, 4.3], "rev-vdW-DF2": [4.4, 4.3, 4.3], "optB88-vdW": [4.4, 4.3, 4.3], "spread": [0.0, 0.0, 0.0]}, "other_reactions": [{"equation": "AlEt₃ → AlEt₂* + Et*", "r²SCAN+rVV10": {"top_eV": -2.5}}]}, "SiO₂": {"cell": "1.45 nm², 101 atoms before the gas, 1×1 k-points and 540 eV", "whole_molecule": {"held_by": "1 bond between its Al and the face's O", "shortest_distances_Å": {"its Al to the face's O": 1.97}, "bader_charge_of_the_bound_molecule_e": 0.06, "binding_energy_eV": {"r²SCAN+rVV10": -1.25, "rev-vdW-DF2": -1.03, "optB88-vdW": -1.23, "HSE06-D3(BJ)": -1.24, "ωB97M-V": -1.19, "spread": "0.22 eV (18%)"}, "vibrations": "calculated", "desorption": {"log10_prefactor_per_second_at_250_C": 19.8, "log10_rate_constant_per_second": {"r²SCAN+rVV10": [6.0, 8.6, 10.4], "rev-vdW-DF2": [8.5, 10.7, 12.1], "optB88-vdW": [6.2, 8.8, 10.6], "HSE06-D3(BJ)": [6.1, 8.7, 10.5], "ωB97M-V": [6.7, 9.2, 10.9], "spread": [2.5, 2.1, 1.7]}}}, "fastest_reaction_by_r²SCAN+rVV10_at_250_C": {"equation": "O–H* + AlEt₃ → O–AlEt₂* + C₂H₆", "sort": "exchange of its Et with the face's O–H", "lengths_at_its_top_Å": {"O–H, parting": 1.13, "Al–C, parting": 2.09, "H–C, forming": 1.54, "Al–O, forming": 2.93}, "barrier_eV": {"r²SCAN+rVV10": 0.23, "rev-vdW-DF2": 0.15, "optB88-vdW": 0.12, "HSE06-D3(BJ)": 0.23, "ωB97M-V": 0.31, "spread": "0.19 eV (83%)"}, "top_eV": {"r²SCAN+rVV10": -1.02, "rev-vdW-DF2": -0.88, "optB88-vdW": -1.11, "HSE06-D3(BJ)": -1.01, "ωB97M-V": -0.88, "spread": "0.23 eV (23%)"}, "reaction_energy_with_the_by_product_in_the_gas_eV": {"r²SCAN+rVV10": -2.68, "rev-vdW-DF2": -2.56, "optB88-vdW": -2.77, "HSE06-D3(BJ)": -2.71, "ωB97M-V": -2.66, "spread": "0.21 eV (8%)"}, "the_same_with_the_product_settled_to_a_lower_form_which_the_rates_do_not_use_eV": {"r²SCAN+rVV10": -2.95, "rev-vdW-DF2": -2.71, "optB88-vdW": -2.92, "HSE06-D3(BJ)": -2.88, "ωB97M-V": -2.91, "spread": "0.24 eV (8%)"}, "desorption_barrier_of_the_by_product_eV": {"r²SCAN+rVV10": 0.27, "rev-vdW-DF2": 0.23, "optB88-vdW": 0.3, "HSE06-D3(BJ)": 0.27, "ωB97M-V": 0.26, "spread": "0.07 eV (26%)"}, "vibrations": "calculated", "log10_prefactor_per_second_at_250_C": 13.3}, "log10_rate_of_the_fastest_reaction_per_site_per_second": {"r²SCAN+rVV10": [4.4, 4.3, 4.3], "rev-vdW-DF2": [4.4, 4.3, 4.2], "optB88-vdW": [4.4, 4.3, 4.3], "HSE06-D3(BJ)": [4.4, 4.3, 4.3], "ωB97M-V": [4.4, 4.3, 4.2], "spread": [0.0, 0.0, 0.1]}}}, "inhibitor_on_the_clean_surfaces": {"Mo(110)": {"cell": "1.12 nm², 64 atoms before the gas, 3×3 k-points and 510 eV", "whole_molecule": {"held_by": "1 bond between its N and the face's Mo", "shortest_distances_Å": {"its N to the face's Mo": 2.45}, "its_most_stretched_bond": "Si–N, by 5%", "bader_charge_of_the_bound_molecule_e": -0.12, "binding_energy_eV": {"r²SCAN+rVV10": -1.33, "rev-vdW-DF2": -1.1, "optB88-vdW": -1.15, "spread": "0.23 eV (17%)"}, "vibrations": "calculated", "desorption": {"log10_prefactor_per_second_at_250_C": 18.6, "log10_rate_constant_per_second": {"r²SCAN+rVV10": [3.2, 6.1, 8.1], "rev-vdW-DF2": [5.9, 8.4, 10.0], "optB88-vdW": [5.3, 7.9, 9.6], "spread": [2.7, 2.3, 1.9]}}}, "fastest_reaction_by_r²SCAN+rVV10_at_250_C": {"equation": "SiMe₃(NMe₂) → C₅H₁₄NSi* + H*, by C–H scission", "doubts": ["Some of these results are doubtful; see the notes after them."], "sort": "scission of one of its C–H bonds", "lengths_at_its_top_Å": {"C–H, parting": 1.43}, "bader_charge_of_the_gas's_atoms_at_its_end_e": -1.11, "barrier_eV": {"r²SCAN+rVV10": 0.41, "rev-vdW-DF2": 0.4, "optB88-vdW": 0.48, "spread": "0.08 eV (20%)"}, "top_eV": {"r²SCAN+rVV10": -0.92, "rev-vdW-DF2": -0.7, "optB88-vdW": -0.67, "spread": "0.25 eV (27%)"}, "vibrations": "calculated", "log10_prefactor_per_second_at_250_C": 12.0, "notes_on_the_results": {"doubts": ["Its reaction energy is that of a lower form of the product, to which no way was calculated."]}}, "log10_rate_of_the_fastest_reaction_per_site_per_second": {"r²SCAN+rVV10": [5.4, 5.3, 5.3], "rev-vdW-DF2": [5.4, 5.3, 4.8], "optB88-vdW": [5.4, 5.2, 4.6], "spread": [0.0, 0.1, 0.7]}, "other_reactions": [{"equation": "SiMe₃(NMe₂) → SiC₄H₁₂N* + CH₃*", "doubts": ["Some of these results are doubtful; see the notes after them."], "r²SCAN+rVV10": {"top_eV": -0.85}, "notes_on_the_results": {"doubts": ["Its reaction energy is that of a lower form of the product, to which no way was calculated."]}}, {"equation": "SiMe₃(NMe₂) → SiMe₃* + NMe₂*", "doubts": ["Some of these results are doubtful; see the notes after them."], "notes_on_the_results": {"doubts": ["No path was found.", "On its path the molecule comes near its periodic image, so the values include that contact."]}}]}, "SiO₂": {"cell": "1.45 nm², 101 atoms before the gas, 1×1 k-points and 540 eV", "whole_molecule": {"held_by": "1 hydrogen bond between its N and the face's H", "shortest_distances_Å": {"its N to the face's H": 1.61}, "its_most_stretched_bond": "Si–N, by 3%", "bader_charge_of_the_bound_molecule_e": 0.12, "binding_energy_eV": {"r²SCAN+rVV10": -1.08, "rev-vdW-DF2": -1.06, "optB88-vdW": -1.3, "HSE06-D3(BJ)": -1.18, "ωB97M-V": -1.06, "spread": "0.24 eV (22%)"}, "vibrations": "calculated", "desorption": {"log10_prefactor_per_second_at_250_C": 18.4, "log10_rate_constant_per_second": {"r²SCAN+rVV10": [6.5, 8.8, 10.3], "rev-vdW-DF2": [6.8, 9.0, 10.5], "optB88-vdW": [4.0, 6.7, 8.6], "HSE06-D3(BJ)": [5.4, 7.9, 9.6], "ωB97M-V": [6.9, 9.1, 10.6], "spread": [2.9, 2.4, 2.0]}}}, "fastest_reaction_by_r²SCAN+rVV10_at_250_C": {"equation": "O–H* + SiMe₃(NMe₂) → O–SiMe₃* + HNMe₂", "doubts": ["Some of these results are doubtful; see the notes after them."], "sort": "exchange of its NMe₂ with the face's O–H", "lengths_at_its_top_Å": {"O–H, parting": 2.16, "H–N, forming": 1.02, "Si–O, forming": 1.93}, "barrier_eV": {"r²SCAN+rVV10": 0.45, "rev-vdW-DF2": 0.48, "optB88-vdW": 0.43, "HSE06-D3(BJ)": 0.54, "ωB97M-V": 0.38, "spread": "0.16 eV (36%)"}, "top_eV": {"r²SCAN+rVV10": -0.64, "rev-vdW-DF2": -0.59, "optB88-vdW": -0.87, "HSE06-D3(BJ)": -0.64, "ωB97M-V": -0.68, "spread": "0.28 eV (44%)"}, "reaction_energy_with_the_by_product_in_the_gas_eV": {"r²SCAN+rVV10": -0.99, "rev-vdW-DF2": -0.92, "optB88-vdW": -1.02, "HSE06-D3(BJ)": -1.01, "ωB97M-V": -1.0, "spread": "0.10 eV (10%)"}, "desorption_barrier_of_the_by_product_eV": {"r²SCAN+rVV10": 0.51, "rev-vdW-DF2": 0.47, "optB88-vdW": 0.66, "HSE06-D3(BJ)": 0.54, "ωB97M-V": 0.54, "spread": "0.19 eV (37%)"}, "vibrations": "calculated", "log10_prefactor_per_second_at_250_C": 12.1, "notes_on_the_results": {"doubts": ["An approximate top stands in for its transition state, so its rate is rough.", "Its top is a saddle that a separate search of ours found, and wasn't converged again here."]}}, "log10_rate_of_the_fastest_reaction_per_site_per_second": {"r²SCAN+rVV10": [4.4, 3.3, 2.6], "rev-vdW-DF2": [3.8, 2.8, 2.2], "optB88-vdW": [5.2, 5.1, 4.4], "HSE06-D3(BJ)": [4.1, 3.3, 2.6], "ωB97M-V": [4.8, 3.7, 2.9], "spread": [1.4, 2.3, 2.2]}}}, "inhibitor_layers": {"Mo(110)": {"form": "a layer of SiC₅H₁₄N from SiMe₃(NMe₂), held by C–Mo and N–Mo bonds (SiMe₃(NMe₂) → SiC₅H₁₄N* + ½ H₂)", "molecules_in_the_cell": 3, "molecules_per_nm2": 2.0, "height_Å": 5.5, "bonds_to_the_face": {"C–Mo": {"for_each_molecule": 2.3, "mean_Å": 2.36}, "N–Mo": {"for_each_molecule": 1.0, "mean_Å": 2.44}}, "share_of_the_face_hidden_from_above": 0.82, "widest_opening_from_above_Å": 1.9, "widest_opening_with_one_missing_Å": 7.2, "energy_of_adding_the_first_eV": {"r²SCAN+rVV10": -1.64, "rev-vdW-DF2": -1.46, "optB88-vdW": -1.42, "spread": "0.22 eV (13%)"}, "loss_by_heat": {"equation": "C₅H₁₄NSi* → CH₂* + C₄H₁₂NSi*", "doubts": ["Only the scission of one of each molecule's Si–C bonds was searched. Its other bonds may part far sooner.", "Some of these results are doubtful; see the notes after them."], "top_eV": {"r²SCAN+rVV10": 0.28, "rev-vdW-DF2": 0.26, "optB88-vdW": 0.36, "spread": "0.10 eV (36%)"}, "vibrations": "calculated and estimated", "log10_rate_of_crossing_its_top_per_molecule_per_second": {"r²SCAN+rVV10": [9.5, 10.1, 10.5], "rev-vdW-DF2": [9.8, 10.3, 10.7], "optB88-vdW": [8.6, 9.4, 9.9], "spread": [1.2, 0.9, 0.8]}, "notes_on_the_results": {"doubts": ["By r²SCAN+rVV10 at 250 °C its product mostly falls back, so its rate of crossing is an upper limit on its decomposing by this path.", "In C₅H₁₄NSi* → CH₂* + C₄H₁₂NSi* nothing was followed to the gas. Its products lie where the path ended, which may be far above their lowest places. So the molecule may decompose nearly as fast as it crosses that top."]}}, "loss_by_H₂O": {"equation": "C₅H₁₄NSi* + H₂O → SiMe₃(NMe₂) + OH*", "doubts": ["Some of these results are doubtful; see the notes after them."], "top_eV": {"r²SCAN+rVV10": 0.18, "rev-vdW-DF2": 0.24, "optB88-vdW": 0.16, "spread": "0.08 eV (44%)"}, "reaction_energy_with_the_by_product_in_the_gas_eV": {"r²SCAN+rVV10": 0.45, "rev-vdW-DF2": 0.39, "optB88-vdW": 0.39, "spread": "0.06 eV (13%)"}, "the_same_with_the_product_settled_to_a_lower_form_which_the_rates_do_not_use_eV": {"r²SCAN+rVV10": -0.12, "rev-vdW-DF2": -0.11, "optB88-vdW": -0.07, "spread": "0.05 eV (42%)"}, "vibrations": "calculated", "log10_rate_per_molecule_per_second": {"r²SCAN+rVV10": [1.1, 1.3, 1.6], "rev-vdW-DF2": [0.4, 0.8, 1.1], "optB88-vdW": [1.3, 1.5, 1.7], "spread": [0.9, 0.7, 0.6]}, "notes_on_the_results": {"doubts": ["This is of H₂O's binding. The face has rearranged under the bound molecule, in that 1 of its Mo–H and 1 of its Mo–C bonds parted. The binding includes that, and no barrier to it was searched for.", "The layer is crowded, in that its weakest molecule gains 0.4 eV less than a lone one in r²SCAN+rVV10. Any one molecule's loss can relieve that, so a fast loss may only thin the layer."]}}}, "SiO₂": {"form": "a layer of SiC₃H₉ from SiMe₃(NMe₂), held by Si–O bonds, in place of some of the face's H (SiMe₃(NMe₂) + H* → SiC₃H₉* + C₂H₇N)", "molecules_in_the_cell": 4, "molecules_per_nm2": 2.8, "height_Å": 3.1, "bonds_to_the_face": {"Si–O": {"for_each_molecule": 1.0, "mean_Å": 1.67}}, "share_of_the_face_hidden_from_above": 0.79, "widest_opening_from_above_Å": 3.2, "widest_opening_with_one_missing_Å": 5.1, "face's_protons_left_in_the_cell": {"O–H": 2}, "energy_of_adding_the_first_eV": {"r²SCAN+rVV10": -1.06, "rev-vdW-DF2": -0.97, "optB88-vdW": -1.11, "HSE06-D3(BJ)": -1.12, "ωB97M-V": -1.06, "spread": "0.15 eV (14%)"}, "loss_by_heat": {"equation": "C₃H₉OSi* + H* → C₃H₁₀OSi", "doubts": ["Some of these results are doubtful; see the notes after them."], "top_eV": {"r²SCAN+rVV10": 1.49, "rev-vdW-DF2": 1.39, "optB88-vdW": 1.46, "HSE06-D3(BJ)": 1.59, "ωB97M-V": 1.52, "spread": "0.20 eV (13%)"}, "reaction_energy_with_the_by_product_in_the_gas_eV": {"r²SCAN+rVV10": 2.16, "rev-vdW-DF2": 1.95, "optB88-vdW": 2.21, "HSE06-D3(BJ)": 2.31, "ωB97M-V": 2.17, "spread": "0.36 eV (17%)"}, "vibrations": "calculated and estimated", "log10_rate_per_molecule_per_second": {"r²SCAN+rVV10": [-5.6, -1.4, 1.1], "rev-vdW-DF2": [-3.7, -0.4, 1.9], "optB88-vdW": [-6.0, -1.5, 1.2], "HSE06-D3(BJ)": [-7.2, -2.5, 0.2], "ωB97M-V": [-5.7, -1.7, 0.8], "spread": [3.5, 2.1, 1.7]}, "notes_on_the_results": {"doubts": ["Its top has no imaginary vibration among the atoms that were moved, so it's very flat, or needs more of the face to move.", "A path with a saddle 0.28 eV lower was passed over, for its poorer product or its other stages.", "The step C₃H₉OSi* + H* → C₃H₁₀OSi uses up a cell's 2 remaining acidic H, so by itself it can take at most 2 of its 4 molecules, and only thins the layer.", "The layer is crowded, in that its weakest molecule gains 0.4 eV less than a lone one in r²SCAN+rVV10. Any one molecule's loss can relieve that, so a fast loss may only thin the layer."]}}, "loss_by_H₂O": {"equation": "C₃H₉Si* + H₂O → C₃H₁₀OSi + H*", "doubts": ["Some of these results are doubtful; see the notes after them."], "top_eV": {"rev-vdW-DF2": 1.15, "HSE06-D3(BJ)": 1.27, "ωB97M-V": 1.22}, "reaction_energy_with_the_by_product_in_the_gas_eV": {"rev-vdW-DF2": 0.29, "optB88-vdW": 0.51, "HSE06-D3(BJ)": 0.46, "ωB97M-V": 0.45}, "vibrations": "calculated", "log10_rate_per_molecule_per_second": {"rev-vdW-DF2": [-12.5, -9.8], "HSE06-D3(BJ)": [-14.0, -11.0, -9.0], "ωB97M-V": [-13.4, -10.5, -8.6]}, "notes_on_the_results": {"doubts": ["The layer is crowded, in that its weakest molecule gains 0.4 eV less than a lone one in r²SCAN+rVV10. Any one molecule's loss can relieve that, so a fast loss may only thin the layer."]}}}}, "precursor_on_a_full_layer": {"SiO₂": {"note": "These take the layer as given, though r²SCAN+rVV10 doesn't show it to stay at 350 °C.", "cell": "1.45 nm², with 149 atoms in the slab and its layer, 1×1 k-points and a cutoff of 540 eV", "whole_molecule": {"held_by": "no bond or hydrogen bond, going by distances", "shortest_distances_Å": {"its Al to an inhibitor's C": 2.63}, "height_of_its_Al_above_the_undisturbed_layer's_highest_heavy_atom_Å": 0.9, "bader_charge_of_the_bound_molecule_e": 0.0, "binding_energy_eV": {"r²SCAN+rVV10": -0.7, "rev-vdW-DF2": -0.59, "optB88-vdW": -0.87, "HSE06-D3(BJ)": -0.75, "ωB97M-V": -0.79, "spread": "0.28 eV (40%)"}, "vibrations": "estimated", "desorption": {"log10_prefactor_per_second_at_250_C": 17.5, "log10_rate_constant_per_second": {"r²SCAN+rVV10": [10.5, 11.9, 12.8], "rev-vdW-DF2": [11.8, 13.0, "at once"], "optB88-vdW": [8.4, 10.2, 11.4], "HSE06-D3(BJ)": [9.9, 11.4, 12.3], "ωB97M-V": [9.4, 11.0, 12.0], "spread": [3.4, 2.8, null]}}}, "fastest_reaction_by_r²SCAN+rVV10_at_250_C": {"equation": "O–H* + AlEt₃ → O–AlEt₂* + C₂H₆", "sort": "exchange of its Et with the face's O–H", "lengths_at_its_top_Å": {"O–H, parting": 1.16, "Al–C, parting": 2.11, "H–C, forming": 1.48, "Al–O, forming": 2.43}, "reaction_energy_with_the_by_product_in_the_gas_eV": {"r²SCAN+rVV10": -2.02, "rev-vdW-DF2": -1.76, "optB88-vdW": -2.04, "HSE06-D3(BJ)": -1.94, "ωB97M-V": -2.14, "spread": "0.38 eV (19%)"}, "desorption_barrier_of_the_by_product_eV": {"r²SCAN+rVV10": 0.13, "rev-vdW-DF2": 0.13, "optB88-vdW": 0.21, "HSE06-D3(BJ)": 0.15, "ωB97M-V": 0.15, "spread": "0.08 eV (62%)"}, "vibrations": "calculated and estimated", "log10_prefactor_per_second_at_250_C": 9.9}, "log10_rate_of_the_fastest_reaction_per_site_per_second": {"r²SCAN+rVV10": [-14.8, -12.7, -11.2], "rev-vdW-DF2": [-17.7, -15.0, -13.1], "optB88-vdW": [-13.8, -11.8, -10.5], "HSE06-D3(BJ)": [-16.1, -13.7, -12.0], "ωB97M-V": [-14.1, -12.1, -10.7], "spread": [3.9, 3.2, 2.6]}, "other_reactions": [{"equation": "O–[C₃H₉Si]* + AlEt₃ → O–AlEt₂* + [C₃H₉Si]Et, where the inhibitor's group is in square brackets", "r²SCAN+rVV10": {"reaction_energy_with_the_by_product_in_the_gas_eV": -1.38}}]}}, "precursor_on_a_layer_with_one_molecule_missing": {"Mo(110)": {"note": "These take the layer as given, though r²SCAN+rVV10 doesn't show it to stay at 150 or 250 or 350 °C.", "cell": "1.54 nm², with 130 atoms in the slab and its layer, 2×2 k-points and a cutoff of 510 eV", "not_searched": ["No further reaction was searched, since in the learned potential the precursor reacts freely with the face itself."], "whole_molecule": {"held_by": "bonding of its Al to the face's Mo and bonding of its C to the face's Mo", "shortest_distances_Å": {"its Al to the face's Mo": 2.72}, "height_of_its_Al_above_the_undisturbed_layer's_highest_heavy_atom_Å": -2.6, "binding_energy_eV": {"r²SCAN+rVV10": -2.55, "rev-vdW-DF2": -2.25, "optB88-vdW": -2.31, "spread": "0.30 eV (12%)"}, "vibrations": "estimated", "desorption": {"log10_prefactor_per_second_at_250_C": 19.8, "log10_rate_constant_per_second": {"r²SCAN+rVV10": [-10.0, -4.3, -0.4], "rev-vdW-DF2": [-6.5, -1.4, 2.0], "optB88-vdW": [-7.1, -1.9, 1.5], "spread": [3.5, 2.9, 2.4]}}}, "fastest_reaction_by_r²SCAN+rVV10_at_250_C": {"equation": "AlEt₃ → its products* (Al–C parted)", "doubts": ["Some of these results are doubtful; see the notes after them."], "sort": "the reaction of a pose as DFT relaxed it", "vibrations": "estimated", "notes_on_the_results": {"doubts": ["No barrier was found on the path to its product, so its rate is an upper limit.", "That nothing hinders its way from the gas is the learned potential's finding alone."]}}, "log10_rate_of_the_fastest_reaction_per_site_per_second": {"r²SCAN+rVV10": [4.4, 4.3, 4.3], "rev-vdW-DF2": [4.4, 4.3, 4.1], "optB88-vdW": [4.4, 4.3, 4.2], "spread": [0.0, 0.0, 0.2]}, "other_reactions": [{"equation": "AlEt₃ → AlEt₂* + Et*", "r²SCAN+rVV10": {"top_eV": -2.24}, "notes_on_the_results": {"doubts": ["At 250 °C its product mostly falls back."]}}]}, "SiO₂": {"note": "These take the layer as given, though r²SCAN+rVV10 doesn't show it to stay at 350 °C.", "cell": "1.45 nm², with 137 atoms in the slab and its layer, 1×1 k-points and a cutoff of 540 eV", "whole_molecule": {"held_by": "bonding of its Al to the face's O", "shortest_distances_Å": {"its Al to the face's O": 2.05}, "height_of_its_Al_above_the_undisturbed_layer's_highest_heavy_atom_Å": -0.2, "bader_charge_of_the_bound_molecule_e": 0.03, "binding_energy_eV": {"r²SCAN+rVV10": -1.08, "rev-vdW-DF2": -0.89, "optB88-vdW": -1.2, "HSE06-D3(BJ)": -1.07, "ωB97M-V": -1.15, "spread": "0.31 eV (29%)"}, "vibrations": "estimated", "desorption": {"log10_prefactor_per_second_at_250_C": 19.1, "log10_rate_constant_per_second": {"r²SCAN+rVV10": [7.7, 9.9, 11.4], "rev-vdW-DF2": [10.0, 11.7, 12.9], "optB88-vdW": [6.3, 8.7, 10.4], "HSE06-D3(BJ)": [7.9, 10.0, 11.5], "ωB97M-V": [6.9, 9.3, 10.8], "spread": [3.7, 3.0, 2.5]}}}, "fastest_reaction_by_r²SCAN+rVV10_at_250_C": {"equation": "O–H* + AlEt₃ → O–AlEt₂* + C₂H₆", "sort": "exchange of its Et with the face's O–H", "lengths_at_its_top_Å": {"O–H, parting": 1.09, "Al–C, parting": 2.11, "H–C, forming": 1.64, "Al–O, forming": 1.97}, "barrier_eV": {"r²SCAN+rVV10": 0.65, "rev-vdW-DF2": 0.65, "optB88-vdW": 0.67, "HSE06-D3(BJ)": 0.69, "ωB97M-V": 0.74, "spread": "0.09 eV (14%)"}, "top_eV": {"r²SCAN+rVV10": -0.43, "rev-vdW-DF2": -0.24, "optB88-vdW": -0.53, "HSE06-D3(BJ)": -0.38, "ωB97M-V": -0.41, "spread": "0.29 eV (67%)"}, "reaction_energy_with_the_by_product_in_the_gas_eV": {"r²SCAN+rVV10": -2.59, "rev-vdW-DF2": -2.34, "optB88-vdW": -2.59, "HSE06-D3(BJ)": -2.49, "ωB97M-V": -2.63, "spread": "0.29 eV (11%)"}, "desorption_barrier_of_the_by_product_eV": {"r²SCAN+rVV10": 0.3, "rev-vdW-DF2": 0.3, "optB88-vdW": 0.43, "HSE06-D3(BJ)": 0.34, "ωB97M-V": 0.34, "spread": "0.13 eV (43%)"}, "vibrations": "calculated and estimated", "log10_prefactor_per_second_at_250_C": 12.7}, "log10_rate_of_the_fastest_reaction_per_site_per_second": {"r²SCAN+rVV10": [2.7, 1.7, 1.1], "rev-vdW-DF2": [0.3, -0.2, -0.5], "optB88-vdW": [3.7, 2.6, 1.8], "HSE06-D3(BJ)": [2.0, 1.2, 0.6], "ωB97M-V": [2.4, 1.5, 0.9], "spread": [3.4, 2.8, 2.3]}, "other_reactions": [{"equation": "O–[C₃H₉Si]* + AlEt₃ → O–AlEt₂* + [C₃H₉Si]Et, where the inhibitor's group is in square brackets", "r²SCAN+rVV10": {"top_eV": 1.17, "reaction_energy_with_the_by_product_in_the_gas_eV": -1.1}}]}}, "comparison": {"about": "These are calculated steps on ideal slabs, and no forecast of whether or where a film grows, even where the methods agree. A rule that we built on such steps called 22 of 50 published cases of selective deposition rightly (44%), where always saying “no selectivity” gets 25. What follows comes from the same states as the rates above. The precursor's uptake is how often an empty site gains it for at least a second. Where the bound molecule stays that long, every collision is assumed to count, less any that a calculated saddle before that state turns back. Otherwise it's the collisions times the chance of its likeliest reaction that leaves its central atom there. It has a range where a product can fall back or carry that atom off, or where the whole molecule, if it ignored its neighbours, would fill most sites but leaves within a second, as the further step that uses that state up takes a second or no time. Where r²SCAN+rVV10 has a by-product leave within that second, its calculated exit is the further step, and gives no range. By our own criterion the inhibitor stays where a lone molecule takes the layer's form within 100 s at 100 Pa, and then can't return to the gas within a second. A form that loses an H to a metal, or an acidic one to a bare metallic nitride's N or a metal's adsorbed O (whose hop to the metal is assumed), stays instead unless it's over 0.2 eV uphill in free energy, with that H adsorbed or gone as H₂ at 0.1 Pa, and always where we lack the H's energy. The layer is then taken to be complete, unless heat removes one of its molecules, or takes one over the top of a scission on a metal (other than a β hydrogen's), within a second, which may only thin it, and the precursor then has no rate. Nor has it where a form that wouldn't last crosses such a top, or loses one of two fragments other than H, sooner than it returns to the gas. Otherwise, where no form stays the surface is taken to be clean, though a few molecules may still break there, and where only another form does, whose layer wasn't calculated, the precursor has no rate. A layer is full by our own cut-off on what a further molecule gains, and a missing molecule's site is as it was before the inhibitor came. Further bonds, cross-links and reactions of a molecule's leftover ligands are left out, and only a few sorts of loss were searched. A form that has given off a by-product is assumed not to return, though on a hydroxylated oxide it might, by taking a neighbouring OH's proton.", "the_inhibitor's_fate": {"Mo(110)": {"note": "These leave out a possible way of decomposing, which wasn't searched.", "r²SCAN+rVV10": ["thins or decomposes", "thins or decomposes", "thins or decomposes"], "rev-vdW-DF2": ["thins or decomposes", "thins or decomposes", "thins or decomposes"], "optB88-vdW": ["thins or decomposes", "thins or decomposes", "thins or decomposes"]}, "SiO₂": {"r²SCAN+rVV10": ["stays", "stays", "is thinned by heat"], "rev-vdW-DF2": ["stays", "stays", "is thinned by heat"], "optB88-vdW": ["stays", "stays", "is thinned by heat"], "HSE06-D3(BJ)": ["stays", "stays", "is thinned by heat"], "ωB97M-V": ["stays", "stays", "is thinned by heat"]}}, "log10_of_the_precursor's_uptake_on_Mo(110)_over_that_on_SiO₂": {"without the inhibitor": {"r²SCAN+rVV10": [0.0, 0.0, 0.0], "rev-vdW-DF2": [0.0, 0.0, 0.1], "optB88-vdW": [0.0, 0.0, 0.0], "spread": [0.0, 0.0, 0.1]}}, "at_250_C": {"the inhibitor": "By r²SCAN+rVV10, on Mo(110) the inhibitor thins or decomposes, and on SiO₂ it stays. On Mo(110) heat breaks up a better-held molecule of the layer in very roughly 10^-10 s (C₅H₁₄NSi* → CH₂* + C₄H₁₂NSi*, -0.3 eV), though its fragments may rejoin. What that leaves can differ from the calculated gap. On Mo(110) H₂O removes a better-held molecule of the layer in about 10^-1 s (C₅H₁₄NSi* + H₂O → SiMe₃(NMe₂) + OH*, +0.4 eV), which may only thin it, as it's crowded. What that leaves can differ from the calculated gap. On SiO₂ the inhibitor's own barrier is rough, as its top is no saddle. On SiO₂ heat removes a better-held molecule of the layer in very roughly 10^1 s (C₃H₉OSi* + H* → C₃H₁₀OSi, +2.2 eV), but that uses up the acidic H, and so only thins it. What that leaves can differ from the calculated gap. On SiO₂ one more molecule would still lower the free energy, by about 0.5 eV. On SiO₂ our full layer is denser than most measured trimethylsilyl layers on silica, so a real one may block far less.", "without the inhibitor": "By r²SCAN+rVV10, on Mo(110) the precursor binds by 2.6 eV and stays, and is assumed to be taken up at every collision, which is an upper limit, as any barrier on its way in is left out. On SiO₂ the precursor is taken up by reacting (O–H* + AlEt₃ → O–AlEt₂* + C₂H₆), at about 10^4 s⁻¹. Its calculated uptake is within tenfold on the two by all 3 methods. It's over 1 s⁻¹ on both by all 3 methods."}}, "run_times": {"about": "Measured hours of all the calculations that this pair draws on, most of which other records share. A card is a GPU.", "programs": ["dft", "dft", "PET-MAD-S 1.6.0", "simple-dftd3 1.7"], "r²SCAN+rVV10": {"core_hours": 1586.65}, "rev-vdW-DF2": {"core_hours": 144.18}, "optB88-vdW": {"core_hours": 174.59}, "HSE06-D3(BJ)": {"core_hours": 61.74, "card_hours": 0.13}, "ωB97M-V": {"core_hours": 106.92, "card_hours": 0.24}, "searches, and other runs": {"core_hours": 513.73, "card_hours": 0.2}}}